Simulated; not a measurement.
{"formula": "Pd2Pt5Cu", "space_group": "I4/mmm", "property": "optical response and colour of a metal", "method": {"name": "r²SCAN", "program": "dft", "known_error": "In our tests on 21 metals, its reflectance near 633 nm missed the measured one by 4 percentage points in the median, but by 19 to 28 in copper, TiN and AuAl₂, and in an earlier test by 38 in VN."}, "notes": ["The spectrum is that of independent particles, without local fields or spin–orbit coupling. The free electrons' damping isn't calculated, but taken as 0.1 eV. The transitions between bands are smeared by 0.1 eV, and their lifetimes, which would smooth peaks and dips, are left out.", "A reflectance is a flat surface's at normal incidence, and the colour is that of its mirror reflection in daylight. They and ε are means over polarisations. The film is free-standing and has that mean ε, and the sunlight is AM1.5G. The sphere is far smaller than the wavelength, and a value for a range is a mean over photon energy.", "The lowest plasmon is taken as the first energy at which ε₁ rises through zero with an ε₂ under 2, or under 5 if that zero is sharp."], "structure": {"cell": {"a": 3.876, "c": 15.698}, "sites": [["Pd", "4e", 0, 0, 0.2471], ["Pt", "2a", 0, 0, 0], ["Pt", "8g", 0, 0.5, 0.1215], ["Cu", "2b", 0, 0, 0.5]], "relaxed_in": "r²SCAN", "starting_structure": "a calculated one from the Alexandria database"}, "values": {"unscreened_plasma_energy_of_free_electrons_eV": 5.55, "least_unscreened_plasma_energy_over_polarisations_eV": 4.84, "polarisation_of_plasmon_and_onset": "across c", "lowest_plasmon_eV": null, "interband_onset_eV": null, "reflectance_percent": {"450 nm": 69, "550 nm": 74, "633 nm": 76, "650 nm": 76}, "permittivity_at_633_nm": {"ε1": -21, "ε2": 22}, "interband_ε2": {"0.5 eV": 205, "0.75 eV": 104, "1 eV": 52, "1.25 eV": 36, "1.5 eV": 30, "2 eV": 21, "3 eV": 11, "5 eV": 4.4}, "plasmonic_quality_−ε1/ε2_at_633_nm": 0.96, "colour_CIELAB": {"L*": 89, "a*": 0, "b*": 4, "C*": 4}, "sunlight_absorbed_by_an_opaque_piece_percent": 22, "daylight_through_a_10_nm_film_percent": 19, "width_of_hyperbolic_range_eV": 0.0, "absorption_of_a_small_sphere_in_water_um2_per_um3": {"400 to 700 nm": 13, "700 to 1350 nm": 2.2}, "mean_interband_ε2_from_800_to_2500_nm": 73}, "ground_state": {"method": "r²SCAN", "program": "dft", "energy_above_hull_meV_per_atom": 0, "magnetic_order": "none"}, "notes_on_the_results": {"notes": ["The free electrons' plasma energy is 5.55 eV (5.9 across c and 4.8 along c). The plasmon is given for light polarised across c, where the crystal conducts best. That polarisation's ε₁ first rises through zero at 6.52 eV, but with an ε₂ of 3.7 that is too damped to count as a plasmon. With such a loss a zero counts only if its width is under a fifth of its energy, and this one's width is more than that energy. That polarisation has no plasmon up to 24 eV.", "For light polarised across c, the ε₂ of the transitions between bands is already over 1 at 0.3 eV, the lowest energy that is looked at, so no onset is given.", "The absorption of a small sphere of it in water has no strong, clear peak between 0.5 and 5 eV, but rises to 120 μm² per μm³ by 5 eV. The sphere's plasmon needs ε₁ near −3.5 and a small ε₂.", "From 6.52 eV to 6.72 eV, ε₁ is negative for one polarisation and positive for another, and that is the widest of several such stretches. But to count as hyperbolic it has to be larger in size than ε₂ in both, and no such range is 0.05 eV wide. Within that stretch it comes nearest at 6.67 eV, where ε is 0.10 + 3.8i across c and −0.08 + 3.1i along c."]}, "run_times": {"this_property": ["r²SCAN single point with independent-particle optics (8 atoms, 512 k-points, 146 bands, k·p interpolation between the k-points): 99 s on 4 vCPUs (AMD EPYC)."]}}